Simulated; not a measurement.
{"formula": "BiTa7O19", "space_group": "P-6c2", "property": "point defect", "of": {"defect": "N on O's site", "site": ["O", "12l", 0.0991, 0.3832, 0.0571]}, "method": {"name": "HSE06 supercell at one k-point, with the atoms held where r²SCAN left them after a search in PBEsol, and corrected for its size", "program": "VASP 6.6.1, with our DFT code for the band gap and the permittivities, and pydefect 0.10.1 for the correction"}, "notes": ["In such a compound of Bi and Ta, HSE06's gap may be too wide as well as too narrow, and the levels' depths err with it.", "The remaining notes are on the crystal's structure and ground state.", "With spin–orbit coupling a gap in r²SCAN is usually too narrow, so it needn't be nearer the real one than the gap without."], "caution": "Some of these results are doubtful; see the notes after them.", "values": {"host_band_gap_eV": 4.42, "stable_charges": [3, 2, -1], "further_charges_may_be_stable": true, "transition_levels": [{"charges": "+3/+2", "above_valence_band_eV": 1.22, "below_conduction_band_eV": 3.2}, {"charges": "+2/-1", "above_valence_band_eV": 1.8, "below_conduction_band_eV": 2.61}]}, "structure": {"cell": {"a": 6.226, "c": 20.055}, "sites": [["Bi", "2a", 0, 0, 0], ["Ta", "2c", "1/3", "2/3", 0], ["Ta", "12l", 0.0266, 0.3341, 0.1564], ["O", "4g", 0, 0, 0.134], ["O", "4h", "1/3", "2/3", 0.1669], ["O", "6k", 0.0437, 0.2922, 0.25], ["O", "12l", 0.0991, 0.3832, 0.0571], ["O", "12l", 0.4209, 0.0875, 0.6537]], "relaxed_in": "r²SCAN", "starting_structure": "a measured one from the Crystallography Open Database"}, "ground_state": {"method": "r²SCAN", "program": "our DFT code", "energy_above_hull_meV_per_atom": 0, "magnetic_order": "none"}, "notes_on_the_results": {"notes": ["Charges from +3 to −1 were calculated, in a supercell of 162 atoms whose images lie 10.8 Å apart. There, at one mean-value k-point, away from Γ, VASP relaxed 20 defect structures with PBEsol, and then, with r²SCAN, the best at each charge that the defect held. A relaxation stops, often at its first step in the second functional, once it is predicted to gain under 4 meV more in the first or 8 meV in the second, and that gain is counted. One that runs out of steps may have up to 50 meV left. The size correction (after Kumagai and Oba) uses a static permittivity of 40 to 75 by axis. Of three sites it is on the one that is lowest at a charge of −1, by 0.19 and 0.41 eV in PBEsol. Its other charges were started only there, and on another site its levels may differ. Of the five sites that O has, only three were calculated.", "VASP then ran HSE06 on five of the defect's structures and on the perfect cell, with the atoms held. Those are the states that were stable in r²SCAN or might become so, and the hybrid hasn't tested any other charge. The valence-band top is the perfect cell's highest level, moved by r²SCAN's step from its k-point to the true top, and the gap of 4.4 eV is HSE06's by our DFT code. These values leave out spin–orbit coupling, which narrows the ground state's gap by 0.31 eV.", "As the Fermi level rises through the gap, the defect's charge goes from +3 to +2, then −1. (+3/+2) lies 1.22 eV above the valence-band top and 3.20 eV below the conduction-band bottom. (+2/−1) lies 1.80 eV above the valence-band top and 2.61 eV below the conduction-band bottom. It takes more than one electron at once (negative U), and there the charge +1 lies 0.82 eV higher and 0 lies 0.36 eV higher.", "Counting from the valence-band top, the study from r²SCAN's energies, in the same gap, has (+3/+2) at 1.19 eV; (+2/−1) at 1.62 eV.", "At a charge of −1, it has 2 Ta at 1.96 to 2.00 Å and 1 Bi at 2.25 Å, where O had 2 Ta at 1.99 to 2.03 Å and 1 Bi at 2.43 Å. At a charge of +2, with one unpaired electron and 65% of the atoms' spin on one N, it has 1 O at 1.37 Å, 1 Ta at 2.11 Å and 1 Bi at 2.42 Å, where O had 2 Ta at 1.99 to 2.03 Å and 1 Bi at 2.43 Å (of which 1 Ta is now 3.35 Å away), and lies 1.2 Å off the site. At a charge of +3, it has 1 O at 1.26 Å, 1 Ta at 2.16 Å and 1 Bi at 2.63 Å, where O had 2 Ta at 1.99 to 2.03 Å and 1 Bi at 2.43 Å (of which 1 Ta is now 3.40 Å away), and lies 1.3 Å off the site, and 2 O atoms have moved 0.7 to 0.8 Å off their sites.", "At a charge of +3, HSE06 leaves a force of 1.9 eV/Å, net of any in the perfect cell, on an atom, so that state might gain up to some tenths of an eV by relaxing.", "No charge more positive than +3 was calculated, though it may reach one, so a level may be missing. Only the nearest neighbours are listed, so longer bonds may be left out.", "The remaining notes are on the crystal's structure and ground state.", "The ground state's band edges weren't searched for again with spin–orbit coupling, so its gap with that may be too wide.", "Without spin–orbit coupling, a wide gap in r²SCAN of an oxide of Bi is typically within about 10% of the measured edge of absorption."], "on_the_method": {"known_error": "Only two deep acceptors' levels were checked, which were 0.06 and 0.13 eV deeper than measured."}}, "run_times": {"this_property": ["Our DFT code, r²SCAN single point (54 atoms, 32 k-points): 49 s on 4 vCPUs (AMD EPYC).", "Our DFT code, HSE06 single point with band energies (54 atoms, 9 k-points, bands at 1 k-point): 3.2 min on 16 vCPUs (AMD EPYC).", "Our DFT code, r²SCAN single point with band energies (54 atoms, 50 k-points, bands at 4 k-points): 45 s on 4 vCPUs (Intel Xeon 6975P-C).", "Our DFT code, r²SCAN DFPT Γ-point phonons, permittivity and Born charges with their ground state (54 atoms, 32 k-points, further k-points of its own for the field's response): 8.1 min on 16 vCPUs (AMD EPYC).", "pydefect, finite-size charge corrections, 26 runs: 2 to 5 s each on 4 vCPUs, summing to 85 s.", "Its runs, timed or not, include those on the perfect crystal, and the semilocal search for the defect's structures."]}}